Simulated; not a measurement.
{"formula": "K2BaNpF8", "space_group": "I-4m2", "property": "magnetic ground state among collinear orders", "method": {"name": "r²SCAN", "program": "dft", "known_error": "On compounds of Ce, Yb and the actinides in our tests, it told rightly whether a magnet has a net moment or is an antiferromagnet in 29 of 41, and gave moments to 30 of 43 that have no magnetic order."}, "notes": ["The moments are spins alone, and a site's is that within a sphere whose radius is about 0.4 of its atom's shortest bond.", "The values with spin–orbit coupling rest on a further run, with no atom moved and the spins started along c. All the others leave it out. A small change in an actinide's spin doesn't show that the coupling matters little.", "A partly filled 5f shell has several states in r²SCAN, and a calculation can end in one that is up to 0.1 eV per atom above the lowest, with another gap and another ranking of the magnetic orders.", "The moments on neptunium are the spins alone, without the orbital moment, which opposes the spin and is usually as large or larger. The real moments on neptunium, and their order, may be quite different, or they may vanish.", "r²SCAN puts the filled 5f levels of neptunium too high and the empty ones too low, so the real gap may be much wider than r²SCAN's, as it was by 1.5 to 2 eV in our tests of three dioxides.", "With spin–orbit coupling a gap in r²SCAN is usually too narrow, so it needn't be nearer the real one than the gap without."], "caution": "Some of these results are doubtful; see the notes after them.", "structure": {"cell": {"a": 5.99, "c": 11.73}, "sites": [["K", "2a", 0, 0, 0], ["K", "2c", 0, 0.5, 0.25], ["Ba", "2b", 0, 0, 0.5], ["Np", "2d", 0, 0.5, 0.75], ["F", "16j", 0.2178, 0.2778, 0.6369]], "relaxed_in": "r²SCAN", "starting_structure": "a calculated one from the Alexandria database"}, "values": {"magnetic_order": "ferromagnetic", "kind_of_order_is_decided_in_this_method": false, "net_moment_μB_per_formula_unit": 3.0, "magnetisation_T": 0.17, "site_moments_μB": {"Np": 2.65}, "with_spin_orbit": {"sizes_of_spin_moments_μB": {"Np": 2.53}, "net_spin_moment_μB_per_formula_unit": 2.88}, "without_it_on_the_same_k_points": {"sizes_of_spin_moments_μB": {"Np": 2.65}, "net_spin_moment_μB_per_formula_unit": 3.0}, "list_of_orders": [{"order": "spins opposed in none of the Np–Np pairs at 5.99 Å and all at 7.23 Å", "energy_meV_per_magnetic_atom": -0.1}, {"order": "parallel spins", "energy_meV_per_magnetic_atom": 0}, {"order": "spins opposed in all of the Np–Np pairs at 5.99 Å and half at 7.23 Å", "energy_meV_per_magnetic_atom": 0.0}, {"order": "spins opposed in half of the Np–Np pairs at 5.99 Å and half at 7.23 Å", "energy_meV_per_magnetic_atom": 0.0}]}, "ground_state": {"method": "r²SCAN", "program": "dft", "energy_above_hull_meV_per_atom": 4}, "notes_on_the_results": {"notes": ["By their coarse meshes of k-points, the list's energies can be several meV off.", "The lowest orders that were compared lie within 1 meV per magnetic atom of each other, so in this method the crystal would order only below about 10 K, if at all, unless other pairs of spins couple more strongly.", "The magnetic order is undecided, since the lowest states are too close to rank with confidence. One of them has opposed spins and no net moment, and the values are for another.", "This is the lowest state found from five collinear starts. The list's distances and energies, per Np, are from rougher runs with fewer k-points, on the structure relaxed from parallel spins. With the full k-points, and relaxed only where that promised a gain, the best other state lies within 0.1 meV per Np of it. The list leaves out the state without moments, which lies at +2852."]}}